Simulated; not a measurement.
{"series": "A surface atom desorbs with its end groups (the earlier steps: 4 × HCl on one cation; what leaves with it: Cl₄)", "what_changes": "the surface and its site", "about": "These values are gathered from the members' own records, and the series may have further members that aren't given here. A pair of members is compared in the methods that have both. The methods disagree on it if two put it in opposite orders, each by more than any stated margin, and it's otherwise too close to tell if one is within that margin. Signs are counted likewise. A percentage is null where the mean size is within the margin. Agreement between methods doesn't show that they're right.", "quantities": [{"quantity": "the reaction energy, in eV", "methods_and_checks": ["Plane-wave PAW DFT on slabs in VASP 6.6.1, with no zero-point terms. A learned potential proposed the structures, r²SCAN+rVV10 converged them, and any other method is a single point on those. This sort of step hasn't been checked against measurements. Where 17 saddles from the same search were set against experiments, mostly for small molecules on silicon and metals, r²SCAN+rVV10's energy from the gas was off by 0.38 eV on average (70% of their mean size), and too low in 16. These checks, and any counts of repeated searches, are from calculations in our DFT code, another code. The quickest 26 of 28 steps that were searched afresh in both codes had the same sort of outcome, though in one a search found only a part of the path. Their r²SCAN+rVV10 barriers and other energies differed by a mean 0.018 eV (under 2%), and by at most 0.05 eV but for two reaction energies (0.13 and 0.28 eV), whose searches probably found different products. The other 2 weren't compared. RPBE has no dispersion term, so can put a state that dispersion binds, as it does a large adsorbed molecule, far too high. The methods' agreement is therefore also counted without it."], "members": [{"member": "bare monoclinic ZrO₂(001); Zr", "r²SCAN+rVV10": 2.65, "HSE06-D3(BJ)": 3.03, "rev-vdW-DF2": 2.24, "RPBE": 0.29}, {"member": "bare rutile GeO₂(110); Ge", "note": "Its own record lists a doubt.", "r²SCAN+rVV10": 0.35, "HSE06-D3(BJ)": 0.4, "rev-vdW-DF2": 0.18, "RPBE": -1.11}], "agreement": {"margin": 0.03, "all methods but RPBE": {"on_each_member's_sign": {"agree": 2, "disagree": 0}, "on_each_pair's_order": {"agree": 1, "disagree": 0}}, "all methods": {"on_each_member's_sign": {"agree": 1, "disagree": 1}, "on_each_pair's_order": {"agree": 1, "disagree": 0}}, "HSE06-D3(BJ) against r²SCAN+rVV10": {"on_each_member's_sign": {"agree": 2, "disagree": 0}, "on_each_pair's_order": {"agree": 1, "disagree": 0}, "mean_difference": 0.215, "mean_absolute_difference_as_percent_of_the_mean_size": 14.3, "mean_absolute_difference_in_changes_between_members_as_percent_of_their_mean_size": 14.3}, "rev-vdW-DF2 against r²SCAN+rVV10": {"on_each_member's_sign": {"agree": 2, "disagree": 0}, "on_each_pair's_order": {"agree": 1, "disagree": 0}, "mean_difference": -0.29, "mean_absolute_difference_as_percent_of_the_mean_size": 19.3, "mean_absolute_difference_in_changes_between_members_as_percent_of_their_mean_size": 10.4}, "RPBE against r²SCAN+rVV10": {"on_each_member's_sign": {"agree": 1, "disagree": 1}, "on_each_pair's_order": {"agree": 1, "disagree": 0}, "mean_difference": -1.91, "mean_absolute_difference_as_percent_of_the_mean_size": 127.3, "mean_absolute_difference_in_changes_between_members_as_percent_of_their_mean_size": 39.1}}}]}